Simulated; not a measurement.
{"material": "amorphous H₃₁B₂₇C₂₃N₁₉ at 2.721 g/cm³", "family": "covalent amorphous films", "design": {"base": "B", "second": "H", "second_percent": 31, "third": "C", "third_percent": 23, "fourth": "N", "fourth_percent": 19, "packing": 100}, "nominal_atomic_percent": {"B": 27.0, "C": 23.0, "H": 31.0, "N": 19.0}, "method": "Learned potentials (NEPs) cooled 6 melts of about 128 atoms (starting temperature 4000 K) at 140 to 560 K/ps, at the design's density. Of several coolings of each, the amorphous one of lowest energy was annealed by the learned potential PET-MAD. The amorphous ones were 6 from NEP89. r²SCAN+rVV10 then relaxed each glass's atoms at 0 K. Springs hindered gas molecules from forming while it was hot, and where there is Si they also hinder any O from bonding to C or H. The density is an input. So fast a quench leaves far more dangling bonds than a real film has, and the composition may really crystallise or unmix. VASP then calculated the cells in r²SCAN+rVV10 at one k-point, without spin. A cell counts as relaxed if no force is over 0.15 eV/Å. A learned potential proposes how the ions follow a strain or a field, and directions in which it slides are pinned. That can leave one cell's modulus a fifth too high. The moduli are Voigt's averages, an upper bound. Neighbours are counted within 0.4 Å of the sum of their covalent radii but not across four-membered rings, and their means are over the atoms other than hydrogen. The mean bond length averages each kind of bond's median, and leaves out bonds to hydrogen. The formation energy is from the elements' crystals and molecules, whose runs had their own cutoff and k-meshes, with no correction. The electrons' responses are plain r²SCAN's. The spectrum is of independent electrons on a finer mesh, with the empty bands raised by HSE06's shift. The index is at 633 nm, from ε∞ in a finite field, with that spectrum's dispersion. A defect's absorption can pull a cell's index below √ε∞.", "check_against_measurements": {"summary": "Against measurements on deposited films, at their measured densities, this method's mean error, and its root-mean-square error in a change, were: Young's modulus 15% high and 31% (9 cases, and 4 with no value); index 31% high and 76% (10 cases, and 7 with no value); dielectric constant κ 4% low and 23% (13 cases, and 1 with no value). Over amorphous materials of all sorts, they were 1% high and 2% for 50 bond lengths, and 1% high and 13% for 53 coordination numbers. The index did no better than predicting no change. No formation energy or thermal conductivity was compared.", "properties": {"Young's modulus": {"bar": "missed, with an error in a change of 31%, against a bar of 22% and 143% for predicting no change", "least_change_taken_as_resolved": "37%"}, "dielectric constant κ": {"bar": "missed, with an error in a change of 23%, against a bar of 15% and 40% for predicting no change", "least_change_taken_as_resolved": "27%"}, "mean bond length": {"bar": "missed, with an error in a change of 2.7% among films, against a bar of 2% and 22% for predicting no change", "least_change_taken_as_resolved": "4%"}, "mean coordination number": {"bar": "missed, with an error in a change of 13% (15% among films), against a bar of 10% and 69% for predicting no change", "least_change_taken_as_resolved": "17%"}}, "failed": {"refractive index": "an error in a change of 76%, against a bar of 3.5% and 18% for predicting no change"}}, "density_g_per_cm3": {"mean": 2.721, "standard_error": 0.0, "cells": 6}, "youngs_modulus_gpa": {"mean": 407.786, "standard_error": 10.454, "cells": 6}, "refractive_index": {"mean": 2.457, "standard_error": 0.087, "cells": 3}, "static_dielectric_constant": {"mean": 7.584, "standard_error": 0.425, "cells": 2}, "mean_coordination": {"mean": 3.879, "standard_error": 0.027, "cells": 6}, "mean_bond_length_angstrom": {"mean": 1.541, "standard_error": 0.003, "cells": 6}, "formation_energy_ev_per_atom": {"mean": -0.06, "standard_error": 0.004, "cells": 6}, "pressure_gpa": {"mean": 32.994, "standard_error": 1.164, "cells": 6}, "reuss_lower_bound_on_youngs_modulus_gpa": 395.852, "neighbours": {"B": {"B": {"number": 0.481, "median_distance_angstrom": 1.826}, "C": {"number": 1.173, "median_distance_angstrom": 1.565}, "H": {"number": 0.365, "median_distance_angstrom": 1.281}, "N": {"number": 1.942, "median_distance_angstrom": 1.514}}, "C": {"B": {"number": 1.379, "median_distance_angstrom": 1.565}, "C": {"number": 1.593, "median_distance_angstrom": 1.509}, "H": {"number": 0.695, "median_distance_angstrom": 1.08}, "N": {"number": 0.316, "median_distance_angstrom": 1.461}}, "H": {"B": {"number": 0.319, "median_distance_angstrom": 1.281}, "C": {"number": 0.517, "median_distance_angstrom": 1.08}, "N": {"number": 0.298, "median_distance_angstrom": 1.016}}, "N": {"B": {"number": 2.767, "median_distance_angstrom": 1.514}, "C": {"number": 0.384, "median_distance_angstrom": 1.461}, "H": {"number": 0.486, "median_distance_angstrom": 1.016}}}, "notes_on_the_results": {"remarks": ["Cell 2 gave no response to a field. Its ε∞ was very uneven or far too large, as a level in the gap can make it, and is left out.", "Cell 3 gave no ions' response. The learned potential, which proposes the ions' moves, kept sliding into other minima.", "HSE06's highest filled and lowest empty levels at Γ, which may be a defect's, lie 2.16, 0.86, 2.75, 1.83 eV apart in the cells. It puts the six levels on each side of the gap 0.81 eV further apart, on average, than r²SCAN does.", "The cells' own indices are 2.624, 2.356, 2.385.", "These cells' mean spectrum absorbs at the index's wavelength (α is about 20,000 cm⁻¹), so that figure is the real part."]}, "run_times": ["melt and quenches on learned NEPs in LAMMPS, and an anneal on PET-MAD-S 1.6, 6 runs (127 to 130 atoms): 6,602 to 11,175 s each on 4 vCPUs (AMD EPYC).", "r²SCAN+rVV10 relaxation in VASP, 6 runs (127 to 130 atoms): 388 to 1,104 s each on 16 vCPUs (AMD EPYC, Intel Xeon).", "r²SCAN response to a field in VASP, 4 runs (127 to 130 atoms): 333 to 1,009 s each on 16 vCPUs (AMD EPYC, Intel Xeon).", "r²SCAN+rVV10 force constants in VASP, 3 runs (127 to 130 atoms): 394 to 804 s each on 16 vCPUs (AMD EPYC, Intel Xeon).", "r²SCAN+rVV10 elastic constants in VASP, 6 runs (127 to 130 atoms): 552 to 1,179 s each on 16 vCPUs (AMD EPYC, Intel Xeon).", "HSE06 levels in VASP, 4 runs (127 to 130 atoms): 56 to 89 s each on 16 vCPUs (AMD EPYC, Intel Xeon).", "r²SCAN optical spectrum in VASP, 4 runs (127 to 130 atoms): 222 to 337 s each on 16 vCPUs (AMD EPYC, Intel Xeon).", "r²SCAN+rVV10 force constants in VASP, with no result: 489 s on 16 vCPUs (Intel Xeon)."]}